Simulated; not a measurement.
{"formula": "Pd(SO4)2", "space_group": "C2/m", "property": "surface energy and band edges", "of": {"face": "(0 1 0)", "termination": "2 O, with PdS2O4 at 1.16 Å beneath it as cut"}, "method": {"name": "r²SCAN+rVV10 on a slab, with HSE06 for the band edges that are marked so", "program": "dft", "known_error": "In our tests on ten faces, ionisation energies were on average 0.4 eV off in HSE06 and 0.8 in r²SCAN, and up to 1.1 and 1.7 too low (MgO), and seven faces' affinities 0.3 and 0.4 eV off on average, and up to 0.9 and 1.2; the surface energy is untested."}, "notes": ["Layers, chains or molecules can stay where the learned potential left them, with forces under the limit, so the outer atoms' moves are unsure.", "The cut breaks no bond between nearest neighbours.", "The slab is bare and stoichiometric. A learned potential (PET-OMat) chose its cut and starting positions, from which r²SCAN+rVV10 relaxed it, with its middle held. A reconstruction may have been missed.", "The remaining notes are on the crystal's structure and ground state.", "In our tests on compounds of Rh, Ir, Pd, Pt or Au with oxygen or a halogen, the gap in r²SCAN+rVV10 was typically 30 to 50% narrower than HSE06's, which may itself be too wide."], "caution": "The crystal's structure or ground state is in some doubt; see the notes after the results.", "structure": {"cell": {"a": 9.518, "b": 6.59, "c": 4.55, "beta": 100.8}, "sites": [["Pd", "2a", 0, 0, 0], ["S", "4i", 0.1966, 0, 0.6576], ["O", "4i", 0.1748, 0, 0.321], ["O", "4i", 0.3467, 0, 0.7636], ["O", "8j", 0.115, 0.1754, 0.7654]], "relaxed_in": "r²SCAN+rVV10", "starting_structure": "a calculated one from the Alexandria database", "slab": {"atoms": 66, "thickness_A": 19.8, "surface_cell": {"a": 4.55, "b": 9.52, "gamma": 79.2}}}, "values": {"surface_energy_J_per_m2": 0.13, "ionisation_energy_eV": 8.47, "electron_affinity_eV": 6.88, "ionisation_energy_hse06_eV": 9.47, "electron_affinity_hse06_eV": 6.65, "gap_at_face_eV": 1.58, "tensile_surface_stress_averaged_over_directions_N_per_m": 0.2, "outer_atoms_move_out_from_slab_middle_A": {"O": 0.05}}, "ground_state": {"method": "r²SCAN+rVV10", "program": "dft", "energy_above_hull_meV_per_atom": 0, "magnetic_order": "none"}, "notes_on_the_results": {"notes": ["The remaining notes are on the crystal's structure and ground state.", "The crystal's relaxation moved far from the starting structure.", "Learned potentials relaxed some other structures of this formula and put them higher, and DFT didn't calculate them, so one may still be lower."]}, "run_times": {"this_property": ["The learned potential PET-OMat, first guess at the structure, which DFT may not use (11 atoms): 11 s on 4 vCPUs (AMD EPYC).", "The learned potential PET-OMat, screening and relaxations of candidate slabs, 3 runs (at most 128 atoms): from 96 s (1 face) to 4.2 min (13 faces) on 16 vCPUs (AMD EPYC), summing to 7.5 min.", "r²SCAN+rVV10 relaxation in a fixed cell, 6 runs (cell with vacuum): from 13 s (33 atoms, 12 k-points, 6 steps) to 43 s (44 atoms, 8 k-points, 6 steps) on 16 vCPUs, summing to 2.1 min.", "r²SCAN+rVV10 single point, 7 runs (cell with vacuum): from 8 s (22 atoms, 20 k-points) to 23 s (55 atoms, 20 k-points) on 16 vCPUs (AMD EPYC), summing to 1.8 min.", "r²SCAN+rVV10 single point, 5 runs: from 12 s (11 atoms, 100 k-points) to 20 s (33 atoms, 6 k-points, cell with vacuum) on 4 vCPUs (AMD EPYC), summing to 71 s.", "r²SCAN+rVV10 single point with band energies, 3 runs (cell with vacuum): from 24 s (33 atoms, 20 k-points, bands at 38 k-points) to 36 s (66 atoms, 15 k-points, bands at 22 k-points) on 16 vCPUs (AMD EPYC), summing to 94 s.", "r²SCAN+rVV10 single point with band energies, 2 runs (11 atoms, bands at 1 k-point): 6 s (64 k-points) and 7 s (60 k-points) on 4 vCPUs (AMD EPYC).", "HSE06 single point with band energies (11 atoms, 64 k-points, bands at 3 k-points): 15 s on 16 vCPUs (AMD EPYC).", "HSE06 single point, 3 runs (cell with vacuum): from 21 s (22 atoms, 9 k-points) to 38 s (44 atoms, 6 k-points) on 16 vCPUs (AMD EPYC), summing to 84 s.", "Together these used 4.0 vCPU-hours.", "These runs were for 3 cuts of its faces together."]}}